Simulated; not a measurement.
{"formula": "BaAg2PbCl6", "space_group": "R3", "property": "relaxed structure and formation energy", "method": {"name": "r²SCAN+rVV10", "program": "dft"}, "notes": ["A learned potential took the relaxation's first steps, and DFT finished it. No distortion of lower symmetry was looked for, except any that an order of spins or orbitals brings, so the crystal may be unstable against one.", "The values with spin–orbit coupling rest on a further run, with no atom moved. All the others leave it out. In our tests on four compounds of Pb, formation energies lay 0.12 eV per atom below measured enthalpies on average without the coupling, and 0.03 below with it.", "The hull is built from a list of measured and predicted phases of these elements, in the same method. Most of those were relaxed by a learned potential and then loosely by DFT, which in a few left the potential's cell as it was.", "In our tests the cohesive energies of 22 transition metals missed by 0.4 eV per atom on average, and a compound carries its elements' errors in proportion.", "Without spin–orbit coupling, which lowers free atoms of Tl, Pb, Bi and Po, the cohesive energy is too high.", "A label such as Ag1 counts that element's sites, in the structure's order.", "The formation energy is relative to fcc Ag, bcc Ba, fcc Pb and Cl₂ molecules.", "Our list of phases has no other structure of this formula, so none was compared.", "r²SCAN+rVV10 puts Cu's and Ag's filled d levels too high, so such a compound's gap is typically 1 to 2 eV too narrow, and can close.", "With spin–orbit coupling a gap in r²SCAN+rVV10 is usually too narrow, so it needn't be nearer the real one than the gap without."], "structure": {"cell": {"a": 7.344, "c": 17.761}, "sites": [["Ag", "3a", 0, 0, 0], ["Ag", "3a", 0, 0, 0.4912], ["Ba", "3a", 0, 0, 0.2219], ["Pb", "3a", 0, 0, 0.7091], ["Cl", "9b", 0.0155, 0.6296, 0.7623], ["Cl", "9b", 0.0232, 0.4118, 0.2656]], "relaxed_in": "r²SCAN+rVV10", "before_relaxation": {"source": "a calculated one from the Alexandria database", "space_group": "R3", "cell": {"a": 7.337, "c": 19.226}, "sites": [["Ag", "3a", 0, 0, 0], ["Ag", "3a", 0, 0, 0.49], ["Ba", "3a", 0, 0, 0.2066], ["Pb", "3a", 0, 0, 0.6975], ["Cl", "9b", 0.0131, 0.6368, 0.7598], ["Cl", "9b", 0.02, 0.4034, 0.2633]]}}, "values": {"formation_energy_eV_per_atom": -1.547, "energy_above_hull_meV_per_atom": 70, "cohesive_energy_eV_per_atom": 3.5, "band_gap_eV": 3.0, "gap_is_direct": false, "least_direct_gap_eV": 3.17, "density_g_per_cm3": 4.64, "volume_Å3_per_atom": 27.65, "magnetic_order": "none", "formation_energy_with_spin_orbit_eV_per_atom": -1.514, "band_gap_with_spin_orbit_eV": 2.48, "least_direct_gap_with_spin_orbit_eV": 2.64, "dimensions_of_bonding": 3, "is_polar": true, "nearest_neighbours_Å": {"Ag–Cl": 2.64, "Pb–Cl": 2.87, "Ba–Cl": 3.04}, "neighbours": {"Ag1": "6 Cl (3 at 2.67 and 3 at 2.79 Å) [AgCl₆ octahedron, angles 82 to 101°]", "Ag2": "6 Cl (3 at 2.64 and 3 at 2.84 Å) [AgCl₆ octahedron, angles 80 to 104°]", "Ba": "6 Cl (3 at 3.04 and 3 at 3.15 Å)", "Pb": "6 Cl (3 at 2.87 and 3 at 2.94 Å)", "Cl1": "2 Ag at 2.64 and 2.79 Å, 1 Pb at 2.94 Å and 1 Ba at 3.15 Å", "Cl2": "2 Ag at 2.67 and 2.84 Å, 1 Pb at 2.87 Å and 1 Ba at 3.04 Å"}, "shortest_distances_of_other_pairs_Å": {"Ag–Pb": 3.87, "Ag–Ba": 3.94}, "lowest_mixture_of_other_formulas": [{"formula": "AgCl", "space_group": "Fm-3m", "share_of_atoms": 0.4, "formation_energy_eV_per_atom": -0.673, "structure_is_from": "the Materials Project"}, {"formula": "BaCl2", "space_group": "Pnma", "share_of_atoms": 0.3, "formation_energy_eV_per_atom": -3.03, "structure_is_from": "the Materials Project"}, {"formula": "PbCl2", "space_group": "Pnma", "share_of_atoms": 0.3, "formation_energy_eV_per_atom": -1.464, "structure_is_from": "the Materials Project"}], "energy_above_that_mixture_meV_per_atom": 70}, "notes_on_the_results": {"notes": ["Through its 6 Cl, Ag1 shares a face with 1 Ba, edges with 3 Pb, and corners with 6 Ag (Ag–Cl–Ag 139 to 145°) and 3 Ba. Through its 6 Cl, Ag2 shares a face with 1 Pb, edges with 3 Ba, and corners with 6 Ag (Ag–Cl–Ag 139 to 145°) and 3 Pb. Through its 6 Cl, Ba shares a face with 1 Ag, edges with 3 Ag, and corners with 3 Ag and 6 Pb. Through its 6 Cl, Pb shares a face with 1 Ag, edges with 3 Ag, and corners with 3 Ag and 6 Ba.", "No moments survive from a start with parallel spins.", "The band gap is indirect, from Γ to the zone-boundary point k = (0, 0, 1.5). The least direct gap lies at Γ. Here k is in the reciprocal axes of the conventional cell."], "on_the_method": {"known_error": "On compounds with a large volume per atom in our tests, it missed measured formation enthalpies by 0.06 eV per atom and volumes by 1.7% on average. Its competing phases and elements may have used any of our builds. Put on one zero, their energies agreed within 0.13 meV per atom in nine of ten, but about one magnetic run in fifty ended in another state."}}, "run_times": {"relaxation_and_ground_state": ["The learned potential PET-MAD, first guess at the structure, which DFT may not use (10 atoms): 12 s on 4 vCPUs (AMD EPYC).", "r²SCAN+rVV10 single point, 3 runs (10 atoms): from 11 s (3×3×3 k-mesh) to 25 s (5×5×5 k-mesh) on 4 vCPUs (Intel Xeon), summing to 60 s.", "r²SCAN+rVV10 relaxation (10 atoms, 50 k-points, 8 steps): 14 s on 16 vCPUs (Intel Xeon).", "r²SCAN+rVV10 single point with band energies, 2 runs (10 atoms, 50 k-points): 20 s (bands at 6 k-points) and 37 s (bands at 41 k-points) on 4 vCPUs (Intel Xeon).", "r²SCAN+rVV10+SOC single point with band energies, 2 runs (10 atoms, 3×3×3 k-mesh): 8 s (bands at 9 k-points) and 12 s (with a search for the band edges over many further k-points) on 16 vCPUs (Intel Xeon).", "Together these used 18 vCPU-minutes."]}}